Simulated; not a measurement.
{"formula": "Sc2MgTiC", "space_group": "P4/mmm", "property": "magnetic ground state among collinear orders", "method": {"name": "r²SCAN", "program": "dft", "known_error": "On metals with no moment on V to Ni or in an f shell in our tests, it told rightly whether a magnet has a net moment or is an antiferromagnet in 4 of 7, gave moments to 7 of 18 that have no magnetic order, and made weak magnets' moments several times too large. Its competing phases and elements may have used any of our builds. Put on one zero, their energies agreed within 0.13 meV per atom in nine of ten, but about one magnetic run in fifty ended in another state."}, "notes": ["The moments are spins alone, and a site's is that within a sphere whose radius is about 0.4 of its atom's shortest bond."], "caution": "Some of these results are doubtful; see the notes after them.", "values": {"magnetic_order": "antiferromagnetic", "kind_of_order_is_decided_in_this_method": true, "net_moment_μB_per_formula_unit": 0.0, "site_moments_μB": {"Sc": [0.03, -0.03, 0.0], "Ti": [0.42, -0.42], "C": [0.05, -0.05]}, "list_of_orders": [{"order": "the ground state's order (spins opposed in half of the Ti–Ti pairs at 4.61 Å)", "energy_meV_per_magnetic_atom": -9.3}, {"order": "spins opposed in all of the Ti–Ti pairs at 4.61 Å (0.3 μB on Ti)", "energy_meV_per_magnetic_atom": -8.2}, {"order": "parallel spins (0.1 μB on Ti)", "energy_meV_per_magnetic_atom": 0}, {"order": "no moments", "energy_meV_per_magnetic_atom": 1.3}]}, "structure": {"cell": {"a": 4.607, "c": 4.264}, "sites": [["Sc", "2e", 0, 0.5, 0.5], ["Mg", "1a", 0, 0, 0], ["Ti", "1c", 0.5, 0.5, 0], ["C", "1d", 0.5, 0.5, 0.5]], "relaxed_in": "r²SCAN", "starting_structure": "a calculated one from the Alexandria database"}, "ground_state": {"method": "r²SCAN", "program": "dft", "energy_above_hull_meV_per_atom": 77}, "notes_on_the_results": {"notes": ["By their coarse meshes of k-points, the list's energies can be several meV off.", "Spins are parallel out to 4.26 Å, and opposed in half of the Ti–Ti pairs at 4.61 Å and in half at 6.28 Å. The spins form alternating (100) layers, 4.6 Å apart. Only some starts reach its moments, and DFT often gives such a metal moments that the real one lacks, so this one's may not be real.", "This is the lowest state found from seven collinear starts. The list's distances and energies, per Ti, are from rougher runs with fewer k-points, on the structure relaxed from parallel spins. With the two compared states relaxed and with the full k-points, this state lies 11.6 meV per Ti below parallel spins."]}}